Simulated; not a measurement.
{"series": "Knocking Ge off bare Ge(100), with buckled dimers (p(2×2)), from atom 49", "what_changes": "the kick's angle from the normal, at one azimuth", "about": "These values are gathered from the members' own records, and the series may have further members that aren't given here. A pair of members is compared in the methods that have both. The methods disagree on it if two put it in opposite orders, each by more than any stated margin, and it's otherwise too close to tell if one is within that margin. Signs are counted likewise. A percentage is null where the mean size is within the margin. Agreement between methods doesn't show that they're right.", "quantities": [{"quantity": "the least kick that takes it off, in eV", "methods_and_checks": ["Molecular dynamics in r²SCAN in VASP, on few k-points, with each threshold found to within 3%. Where surfaces are compared, each has one site, chosen for its few bonds to the host, and beside a foreign atom if any is. It needn't be the easiest site. A group's atoms all get the same velocity, and the threshold for a recoil of just one of them could be quite different. A sample was searched again in other functionals. Three thresholds in r²SCAN were checked against electron-beam damage. A threshold's largest part is the energy to free an atom, which was checked by 24 elements' cohesive energies, without zero-point or spin–orbit terms. In r²SCAN those are a mean of 0.36 eV (6%) off, and the differences between elements 0.51 eV (25%), of which 94% have the right sign. The three thresholds meet the marks that were set beforehand, but those differences miss theirs, of 20%, so a comparison between elemental solids is rough."], "members": [{"member": "0°", "note": "After a weaker kick it comes back while moving fast sideways, and might then bounce off.", "r²SCAN": 6.54}, {"member": "25°", "r²SCAN": 5.99}, {"member": "50°", "note": "After a weaker kick it comes back while moving fast sideways, and might then bounce off.", "r²SCAN": 10.7}]}, {"quantity": "the frozen removal energy, in eV", "methods_and_checks": ["In VASP, on few k-points. The energy to take the kicked atoms far away with every atom frozen, theirs and the slab's, as single points on the r²SCAN structure. The slab and the free atoms are each neutral, and each the lowest that a few starting spins led to. The other methods start from r²SCAN's electronic states, and only rVV10 has long-range dispersion. Nothing relaxes, so it's more than a desorption energy. It can't be measured."], "members": [{"member": "0°", "r²SCAN": 5.15, "r²SCAN+rVV10": 5.29, "PBEsol": 5.23, "RPBE": 4.39, "HSE06": 5.24}, {"member": "25°", "r²SCAN": 5.15, "r²SCAN+rVV10": 5.29, "PBEsol": 5.23, "RPBE": 4.39, "HSE06": 5.24}, {"member": "50°", "r²SCAN": 5.15, "r²SCAN+rVV10": 5.29, "PBEsol": 5.23, "RPBE": 4.39, "HSE06": 5.24}], "agreement": {"margin": 0.1, "all methods": {"on_each_member's_sign": {"agree": 3, "disagree": 0}, "on_each_pair's_order": {"agree": 0, "disagree": 0, "too_close_to_tell": 3}}, "r²SCAN+rVV10 against r²SCAN": {"on_each_member's_sign": {"agree": 3, "disagree": 0}, "on_each_pair's_order": {"agree": 0, "disagree": 0, "too_close_to_tell": 3}, "mean_difference": 0.14, "mean_absolute_difference_as_percent_of_the_mean_size": 2.7, "mean_absolute_difference_in_changes_between_members_as_percent_of_their_mean_size": null}, "PBEsol against r²SCAN": {"on_each_member's_sign": {"agree": 3, "disagree": 0}, "on_each_pair's_order": {"agree": 0, "disagree": 0, "too_close_to_tell": 3}, "mean_difference": 0.08, "mean_absolute_difference_as_percent_of_the_mean_size": 1.6, "mean_absolute_difference_in_changes_between_members_as_percent_of_their_mean_size": null}, "RPBE against r²SCAN": {"on_each_member's_sign": {"agree": 3, "disagree": 0}, "on_each_pair's_order": {"agree": 0, "disagree": 0, "too_close_to_tell": 3}, "mean_difference": -0.76, "mean_absolute_difference_as_percent_of_the_mean_size": 14.8, "mean_absolute_difference_in_changes_between_members_as_percent_of_their_mean_size": null}, "HSE06 against r²SCAN": {"on_each_member's_sign": {"agree": 3, "disagree": 0}, "on_each_pair's_order": {"agree": 0, "disagree": 0, "too_close_to_tell": 3}, "mean_difference": 0.09, "mean_absolute_difference_as_percent_of_the_mean_size": 1.7, "mean_absolute_difference_in_changes_between_members_as_percent_of_their_mean_size": null}}}]}